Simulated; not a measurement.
{"material": "amorphous SiO₂/largely crystalline HfO₂ with an oxide layer of 75% Mo and 25% Ta", "family": "dipole layers between amorphous silica and largely crystalline hafnia", "design": {"dopant": "Ta", "codopant": "Mo", "share": 75}, "added_cations_1e14_per_cm2": {"Mo": 5.44, "Ta": 1.81}, "method": "Learned potentials made this structure. NEP89 quenched the two films, and PET-MAD relaxed them, and then, with every mass set to 25 u, melted the middle of the stack at 5000 K, held it at 3200 K for 4.5 ps, cooled it to 1400 K in 9 ps and then to 100 K, and relaxed it. r²SCAN at 500 eV (PAW, Γ point, dipole correction) then relaxed it for up to 12 steps, towards 0.12 eV/Å. Atoms tagged 0 stayed where the potentials put them, and those tagged 2 moved as one body. The undoped stacks' and crystalline oxides' values were calculated beforehand in the DFT code, with the same PAW files. A threshold shift is the vacuum step of a blank, which is the same stack with a layer of HfO₂, less this stack's.", "check_against_measurements": "This method missed its check: for six elements, differences between mean shifts were 0.32 V off, where 0.25 was allowed and predicting no change gives 0.44. That supports a large change's direction, and not its size. The other quantities are unchecked. No measured shift was compared for Mo.", "limits": "There is no silicon channel, gate metal or fixed charge, and the layer was put at the interface by hand. The potentials have no explicit long-range electrostatics. PET-MAD's energies favour large dipoles more than r²SCAN's do, so it probably exaggerates differences between layers. The slab's free faces can set its gap. The melt's height is fixed by an assumed volume for each oxide, which the added thickness mostly repeats.", "note": "This is one small glass. Its step scatters from glass to glass by 0.6 to 1.2 V, depending on the layer, so only the mean of many is a prediction. A state's shares are as the DFT code divides it among the atoms, and another division would give other shares.", "zero_of_the_shifts": "The blank only adds HfO₂ to HfO₂, which should shift nothing, yet its vacuum step lies 0.26 ± 0.05 V from that of the stack with no layer, for an unknown cause. So the zero of these shifts is unsure by about that much, and those from the blank were mostly more negative than the measured ones.", "threshold_shift_of_all_cells_V": {"mean": -0.42, "standard_error": 0.08, "cells": 127, "mean_from_the_stack_with_no_layer": -0.156}, "r2SCAN": {"vacuum_step_hafnia_less_silica_eV": -0.116, "slab_gap_eV": 1.547, "highest_filled_state_shares": {"Si": 0.0, "O": 0.94, "Hf": 0.02, "Mo": 0.02, "Ta": 0.02}, "lowest_empty_state_shares": {"Si": 0.02, "O": 0.38, "Hf": 0.0, "Mo": 0.61, "Ta": 0.0}, "threshold_shift_V": -1.51, "largest_force_left_eV_per_angstrom": 0.078, "dopants": {"Mo": {"effective_coordination_number": 4.12, "oxygen_bond_angstrom": 1.789, "share_of_its_oxygens_on_Si": 0.24, "share_of_its_oxygens_on_Hf": 0.2}, "Ta": {"effective_coordination_number": 4.51, "oxygen_bond_angstrom": 1.913, "share_of_its_oxygens_on_Si": 0.1, "share_of_its_oxygens_on_Hf": 0.4}}, "Si_O_Si_bridges": 44, "oxygens_on_one_Si": 7, "O_O_bonds": 0}, "structure_from_the_learned_potentials": {"cell_angstrom": [10.5, 10.5, 31.0], "elements": "Si Si O O Si O O Si O Si Si Si O O O O Si Si O O O O Si O O O O O Si O Si O O O O O Si O Si O Si O O O O O O O O O Si O Si Si Si Si O Si O O O O O Si Si O O O O O O Si O O O O O O Hf O O O O O Hf O O Hf O Hf O O Hf O O O Hf Hf O Hf Hf O O Hf O O O O Hf Hf O Hf Hf Hf O O O O Hf O O O O O O O Hf O Hf Hf O O Hf O O O O Hf Hf Hf O Hf O O O O O O O O O Mo O O Mo O Mo O O O O Mo O O O O Mo O Mo O O O O Ta Ta", "tags": "1001111011100101110100101010010110101001110001111110100011100001001110101122122121122222211111211212222112122221212111122211111121222121212111221111111111111111111111111111111", "positions_angstrom": [[6.109, 3.522, 12.502], [10.06, 7.42, 6.524], [2.42, 7.739, 7.662], [3.59, 8.194, 10.071], [1.138, 2.304, 11.182], [0.728, 3.214, 9.871], [6.837, 4.673, 13.348], [6.4, 3.985, 7.07], [6.588, 3.575, 10.946], [2.985, 3.45, 13.371], [9.842, 0.593, 13.042], [7.18, 6.887, 6.218], [9.618, 8.591, 7.576], [6.722, 0.539, 11.132], [2.889, 2.609, 8.586], [0.567, 9.375, 9.8], [7.814, 3.728, 9.821], [9.276, 5.995, 11.584], [6.654, 5.325, 6.128], [8.817, 4.828, 10.522], [2.307, 5.9, 5.866], [6.117, 7.909, 5.487], [4.262, 5.348, 11.443], [0.992, 3.598, 7.06], [4.197, 4.449, 10.146], [8.722, 7.001, 5.658], [1.647, 8.473, 11.935], [6.251, 1.048, 8.634], [8.091, 9.01, 7.94], [5.006, 7.429, 18.04], [3.432, 8.661, 8.512], [1.943, 0.949, 10.734], [4.143, 10.315, 14.897], [0.709, 1.144, 8.508], [8.036, 6.733, 12.303], [4.889, 4.062, 7.64], [0.216, 8.695, 11.223], [2.571, 5.163, 8.341], [4.986, 8.916, 6.112], [4.436, 4.101, 12.624], [1.525, 0.1, 9.401], [6.26, 9.876, 13.383], [0.806, 8.001, 5.62], [0.138, 6.085, 7.285], [6.625, 2.439, 6.489], [8.294, 1.013, 13.221], [8.322, 2.154, 9.711], [2.32, 4.695, 14.169], [4.07, 8.544, 12.743], [10.071, 7.235, 10.908], [6.634, 6.258, 12.915], [2.778, 10.134, 8.505], [3.108, 7.929, 11.608], [1.266, 2.675, 8.395], [3.678, 4.028, 8.706], [6.469, 0.862, 7.009], [3.015, 6.285, 11.76], [6.82, 0.708, 12.719], [5.954, 2.048, 13.051], [7.447, 4.266, 8.269], [7.717, 10.283, 6.953], [4.834, 8.659, 7.718], [3.55, 8.438, 5.425], [7.418, 0.757, 9.719], [1.484, 5.181, 7.115], [7.299, 7.582, 7.703], [2.128, 3.246, 12.037], [8.078, 9.786, 9.383], [10.433, 1.82, 12.124], [5.354, 0.035, 6.084], [6.0, 7.188, 14.011], [2.321, 7.546, 6.047], [2.008, 9.59, 20.094], [6.21, 4.004, 18.142], [3.607, 4.308, 25.524], [6.052, 7.802, 25.571], [7.628, 0.8, 21.916], [6.372, 6.05, 23.759], [7.489, 0.802, 24.039], [1.853, 10.268, 16.244], [3.651, 6.047, 23.563], [0.264, 2.886, 20.809], [2.456, 7.738, 21.864], [8.906, 9.55, 23.562], [7.49, 4.301, 24.045], [8.86, 7.802, 25.52], [3.606, 0.803, 25.514], [2.241, 7.799, 24.041], [6.048, 0.798, 25.564], [1.583, 4.285, 20.108], [4.942, 7.988, 21.438], [10.07, 0.523, 21.187], [8.773, 9.496, 21.448], [8.448, 5.382, 19.582], [8.854, 0.804, 25.516], [9.202, 9.679, 16.612], [1.311, 7.578, 19.953], [10.154, 6.05, 25.148], [10.476, 6.949, 18.439], [2.241, 4.301, 24.045], [4.906, 9.548, 25.143], [6.371, 2.552, 23.757], [1.126, 9.551, 23.761], [6.532, 4.207, 20.16], [5.28, 2.589, 19.98], [6.051, 4.297, 25.575], [0.404, 5.739, 20.93], [8.9, 2.555, 23.563], [4.903, 6.049, 25.151], [2.238, 0.802, 24.044], [3.65, 2.558, 23.565], [9.042, 6.168, 21.391], [7.492, 7.8, 24.045], [3.923, 2.542, 21.476], [1.122, 6.05, 23.754], [2.428, 0.88, 21.919], [5.791, 6.094, 20.164], [0.412, 4.155, 18.438], [8.999, 2.368, 21.471], [8.858, 4.308, 25.521], [3.654, 9.548, 23.559], [1.121, 2.551, 23.754], [4.944, 0.74, 21.631], [3.084, 5.529, 17.001], [2.578, 4.275, 21.925], [2.62, 2.516, 19.852], [1.217, 1.001, 20.112], [7.72, 7.706, 21.879], [10.153, 9.55, 25.15], [4.079, 6.093, 21.468], [0.802, 7.798, 25.571], [0.797, 0.802, 25.572], [4.903, 2.551, 25.15], [5.099, 4.294, 21.723], [0.801, 4.298, 25.571], [7.986, 4.32, 21.872], [3.61, 7.801, 25.513], [3.669, 9.612, 21.363], [10.152, 2.551, 25.148], [6.087, 8.072, 19.683], [7.825, 2.487, 19.925], [6.305, 0.85, 20.004], [6.377, 9.549, 23.751], [8.9, 6.052, 23.562], [4.932, 9.752, 19.613], [10.066, 8.082, 20.919], [2.258, 8.017, 18.051], [3.747, 1.564, 17.187], [1.116, 7.284, 14.429], [1.261, 2.25, 16.088], [3.844, 7.814, 15.446], [2.753, 1.228, 15.879], [0.04, 5.308, 15.888], [0.359, 0.816, 18.311], [4.986, 8.897, 14.367], [8.868, 1.906, 16.577], [7.101, 2.829, 17.097], [6.328, 9.0, 15.846], [9.871, 9.698, 12.164], [7.503, 9.595, 19.92], [2.798, 6.006, 19.863], [3.495, 7.167, 17.151], [5.62, 6.17, 11.601], [10.485, 0.496, 14.484], [6.617, 1.285, 17.962], [7.595, 7.691, 18.093], [7.92, 8.413, 16.513], [8.541, 7.18, 15.526], [0.729, 5.663, 14.356], [6.244, 2.813, 15.651], [8.366, 4.371, 16.961], [3.315, 2.186, 14.229], [10.193, 5.354, 12.81], [10.329, 0.844, 16.491], [9.61, 5.332, 17.991]]}, "structure_after_r2SCAN": {"cell_angstrom": [10.5, 10.5, 31.0], "elements": "Si Si O O Si O O Si O Si Si Si O O O O Si Si O O O O Si O O O O O Si O Si O O O O O Si O Si O Si O O O O O O O O O Si O Si Si Si Si O Si O O O O O Si Si O O O O O O Si O O O O O O Hf O O O O O Hf O O Hf O Hf O O Hf O O O Hf Hf O Hf Hf O O Hf O O O O Hf Hf O Hf Hf Hf O O O O Hf O O O O O O O Hf O Hf Hf O O Hf O O O O Hf Hf Hf O Hf O O O O O O O O O Mo O O Mo O Mo O O O O Mo O O O O Mo O Mo O O O O Ta Ta", "tags": "1001111011100101110100101010010110101001110001111110100011100001001110101122122121122222211111211212222112122221212111122211111121222121212111221111111111111111111111111111111", "positions_angstrom": [[6.152, 3.469, 12.478], [10.06, 7.42, 6.524], [2.42, 7.739, 7.662], [3.614, 8.174, 10.052], [1.164, 2.272, 11.181], [0.749, 3.202, 9.88], [6.911, 4.615, 13.298], [6.4, 3.985, 7.07], [6.617, 3.53, 10.913], [3.04, 3.39, 13.365], [9.884, 0.527, 13.004], [7.18, 6.887, 6.218], [9.618, 8.591, 7.576], [6.772, 0.519, 11.13], [2.889, 2.609, 8.586], [0.587, 9.337, 9.764], [7.839, 3.701, 9.803], [9.339, 5.948, 11.532], [6.654, 5.325, 6.128], [8.867, 4.789, 10.467], [2.307, 5.9, 5.866], [6.117, 7.909, 5.487], [4.301, 5.31, 11.44], [0.992, 3.598, 7.06], [4.203, 4.408, 10.146], [8.722, 7.001, 5.658], [1.684, 8.445, 11.91], [6.251, 1.048, 8.634], [8.091, 9.01, 7.94], [5.139, 7.102, 17.927], [3.432, 8.661, 8.512], [1.955, 0.915, 10.719], [4.228, 10.245, 14.833], [0.709, 1.144, 8.508], [8.089, 6.688, 12.222], [4.889, 4.062, 7.64], [0.256, 8.647, 11.19], [2.571, 5.163, 8.341], [4.986, 8.916, 6.112], [4.486, 4.063, 12.615], [1.518, 0.085, 9.392], [6.348, 9.799, 13.356], [0.806, 8.001, 5.62], [0.138, 6.085, 7.285], [6.625, 2.439, 6.489], [8.347, 0.965, 13.227], [8.352, 2.131, 9.661], [2.364, 4.654, 14.112], [4.138, 8.5, 12.702], [10.137, 7.181, 10.85], [6.704, 6.193, 12.848], [2.778, 10.134, 8.505], [3.151, 7.902, 11.599], [1.266, 2.675, 8.395], [3.678, 4.028, 8.706], [6.469, 0.862, 7.009], [3.058, 6.256, 11.735], [6.872, 0.658, 12.725], [5.992, 1.997, 13.016], [7.447, 4.266, 8.269], [7.717, 10.283, 6.953], [4.834, 8.659, 7.718], [3.55, 8.438, 5.425], [7.431, 0.749, 9.712], [1.484, 5.181, 7.115], [7.299, 7.582, 7.703], [2.192, 3.174, 12.026], [8.078, 9.773, 9.375], [10.448, 1.782, 12.099], [5.354, 0.035, 6.084], [6.051, 7.106, 13.939], [2.321, 7.546, 6.047], [2.076, 9.239, 19.977], [6.261, 3.688, 18.046], [3.651, 3.94, 25.388], [6.097, 7.434, 25.435], [7.675, 0.445, 21.762], [6.416, 5.683, 23.623], [7.533, 0.435, 23.903], [1.967, 10.082, 16.155], [3.696, 5.679, 23.427], [0.325, 2.535, 20.68], [2.517, 7.362, 21.72], [8.95, 9.182, 23.426], [7.534, 3.934, 23.909], [8.904, 7.435, 25.384], [3.65, 0.435, 25.378], [2.285, 7.432, 23.905], [6.092, 0.43, 25.428], [1.632, 3.928, 19.957], [5.002, 7.624, 21.321], [10.122, 0.172, 21.06], [8.84, 9.147, 21.314], [8.473, 5.095, 19.492], [8.898, 0.437, 25.38], [9.296, 9.465, 16.518], [1.372, 7.235, 19.835], [10.198, 5.682, 25.012], [10.508, 6.704, 18.32], [2.285, 3.934, 23.909], [4.95, 9.18, 25.007], [6.415, 2.185, 23.621], [1.17, 9.183, 23.625], [6.588, 3.864, 20.074], [5.361, 2.233, 19.871], [6.096, 3.93, 25.439], [0.462, 5.39, 20.786], [8.944, 2.188, 23.427], [4.947, 5.681, 25.015], [2.282, 0.434, 23.907], [3.695, 2.19, 23.428], [9.122, 5.828, 21.294], [7.536, 7.432, 23.908], [3.984, 2.189, 21.349], [1.166, 5.682, 23.618], [2.492, 0.524, 21.792], [5.811, 5.729, 20.039], [0.426, 3.877, 18.305], [9.057, 2.016, 21.337], [8.902, 3.94, 25.385], [3.698, 9.18, 23.422], [1.165, 2.183, 23.618], [5.003, 0.381, 21.496], [3.24, 5.27, 16.762], [2.625, 3.924, 21.775], [2.683, 2.167, 19.724], [1.288, 0.652, 20.033], [7.746, 7.352, 21.692], [10.197, 9.182, 25.014], [4.111, 5.727, 21.334], [0.847, 7.43, 25.435], [0.841, 0.434, 25.436], [4.947, 2.183, 25.014], [5.153, 3.936, 21.623], [0.845, 3.93, 25.435], [8.047, 3.959, 21.744], [3.654, 7.433, 25.377], [3.746, 9.25, 21.234], [10.196, 2.183, 25.012], [6.203, 7.702, 19.62], [7.912, 2.164, 19.776], [6.38, 0.493, 19.872], [6.421, 9.181, 23.615], [8.944, 5.685, 23.426], [5.039, 9.375, 19.501], [10.145, 7.726, 20.851], [2.36, 7.673, 17.945], [3.852, 1.349, 17.16], [1.15, 7.214, 14.432], [1.358, 2.065, 16.076], [3.936, 7.718, 15.386], [2.867, 1.055, 15.836], [0.056, 5.161, 15.805], [0.435, 0.527, 18.224], [5.078, 8.804, 14.348], [8.968, 1.699, 16.509], [7.18, 2.544, 17.01], [6.409, 8.863, 15.807], [9.882, 9.649, 12.1], [7.61, 9.249, 19.756], [2.847, 5.646, 19.704], [3.628, 6.898, 17.037], [5.678, 6.102, 11.543], [10.59, 0.369, 14.405], [6.698, 0.976, 17.824], [7.727, 7.353, 17.914], [8.018, 8.206, 16.398], [8.588, 7.066, 15.276], [0.762, 5.596, 14.307], [6.35, 2.544, 15.549], [8.394, 4.161, 16.846], [3.387, 2.142, 14.228], [10.243, 5.287, 12.743], [10.437, 0.653, 16.422], [9.628, 5.081, 17.908]]}, "run_times": ["melt and quench of 2 cells with the learned potential PET-MAD, 64 runs (175 atoms): 2,414 to 6,155 s each on 4 vCPUs (AMD EPYC, Intel Xeon).", "r²SCAN relaxation, 128 runs (175 atoms): 132 to 1,248 s each on 16 vCPUs (AMD EPYC, Intel Xeon).", "HSE06 single point, 4 runs (175 atoms): 655 to 1,782 s each on 16 vCPUs (AMD EPYC, Intel Xeon)."]}